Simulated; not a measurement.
{"material": "amorphous SiO₂/largely crystalline HfO₂ with an oxide layer of 75% P and 25% Po", "family": "dipole layers between amorphous silica and largely crystalline hafnia", "design": {"dopant": "P", "codopant": "Po", "share": 25}, "added_cations_1e14_per_cm2": {"P": 5.44, "Po": 1.81}, "method": "Learned potentials made this structure. NEP89 quenched the two films, and PET-MAD relaxed them, and then, with every mass set to 25 u, melted the middle of the stack at 5000 K, held it at 3200 K for 4.5 ps, cooled it to 1400 K in 9 ps and then to 100 K, and relaxed it. r²SCAN at 500 eV (PAW, Γ point, dipole correction) then relaxed it for up to 12 steps, towards 0.12 eV/Å. Atoms tagged 0 stayed where the potentials put them, and those tagged 2 moved as one body. The undoped stacks' and crystalline oxides' values were calculated beforehand in the DFT code, with the same PAW files. A threshold shift is the vacuum step of a blank, which is the same stack with a layer of HfO₂, less this stack's. In trials with P alone, no chain of bonds joined the silica to the hafnia in 3 of 16 cells. The shift of such a cell is that of two separate faces with the oxide between them, and not of a bonded gate stack.", "check_against_measurements": "This method missed its check: for six elements, differences between mean shifts were 0.32 V off, where 0.25 was allowed and predicting no change gives 0.44. That supports a large change's direction, and not its size. The other quantities are unchecked. No measured shift was compared for P. No measured shift was compared for Po.", "limits": "There is no silicon channel, gate metal or fixed charge, and the layer was put at the interface by hand. The potentials have no explicit long-range electrostatics. PET-MAD's energies favour large dipoles more than r²SCAN's do, so it probably exaggerates differences between layers. The slab's free faces can set its gap. The melt's height is fixed by an assumed volume for each oxide, which the added thickness mostly repeats.", "note": "This is one small glass. Its step scatters from glass to glass by 0.6 to 1.2 V, depending on the layer, so only the mean of many is a prediction. A state's shares are as the DFT code divides it among the atoms, and another division would give other shares.", "zero_of_the_shifts": "The blank only adds HfO₂ to HfO₂, which should shift nothing, yet its vacuum step lies 0.26 ± 0.05 V from that of the stack with no layer, for an unknown cause. So the zero of these shifts is unsure by about that much, and those from the blank were mostly more negative than the measured ones.", "threshold_shift_of_all_cells_V": {"mean": -1.216, "standard_error": 0.086, "cells": 121, "mean_from_the_stack_with_no_layer": -0.967}, "r2SCAN": {"vacuum_step_hafnia_less_silica_eV": -0.289, "slab_gap_eV": 3.526, "highest_filled_state_shares": {"O": 0.96, "Si": 0.0, "Hf": 0.04, "P": 0.0, "Po": 0.0}, "lowest_empty_state_shares": {"O": 0.46, "Si": 0.02, "Hf": 0.08, "P": 0.02, "Po": 0.41}, "threshold_shift_V": -1.204, "largest_force_left_eV_per_angstrom": 0.088, "dopants": {"P": {"effective_coordination_number": 3.97, "oxygen_bond_angstrom": 1.536, "share_of_its_oxygens_on_Si": 0.17, "share_of_its_oxygens_on_Hf": 0.67}, "Po": {"effective_coordination_number": 3.81, "oxygen_bond_angstrom": 2.07, "share_of_its_oxygens_on_Si": 0.33, "share_of_its_oxygens_on_Hf": 0.22}}, "Si_O_Si_bridges": 45, "oxygens_on_one_Si": 7, "O_O_bonds": 0}, "HSE06_on_that_structure": {"vacuum_step_hafnia_less_silica_eV": -0.348, "slab_gap_eV": 4.531}, "structure_from_the_learned_potentials": {"cell_angstrom": [10.5, 10.5, 30.0], "elements": "O Si Si O O Si Si O O Si O O Si O O O O O Si O O O O O O O O O Si O O Si O O O Si Si O O O Si O O O Si O O Si O O Si Si Si O Si O O O O Si O O Si Si Si O Si Si O O O O Hf Hf O Hf Hf O O O Hf Hf O O O O O O O O O O Hf O O O Hf Hf Hf O O O O O O Hf O Hf O O O O O O O O O Hf Hf Hf O O O Hf O O O Hf O O Hf Hf Hf O O Hf O O Hf O O Hf O Hf O O O O O O P Po P O O P O O P O O O O O P Po O O P O O", "tags": "100010111110100100110000101010101110111100001000010111000110101000100110121112112212122212122221121221112221121211222221211111121211212222111122111111111111111111111111111", "positions_angstrom": [[10.181, 0.012, 9.952], [2.773, 7.508, 5.992], [5.548, 6.995, 6.796], [3.584, 1.217, 7.737], [2.862, 0.698, 10.146], [3.217, 6.475, 8.502], [10.422, 4.9, 10.447], [2.868, 2.548, 11.989], [3.747, 0.2, 12.582], [5.214, 10.326, 13.237], [8.198, 2.395, 9.338], [2.497, 7.604, 7.591], [2.64, 0.966, 11.744], [8.548, 8.969, 5.834], [0.393, 4.509, 6.57], [2.163, 7.718, 12.106], [6.854, 7.806, 7.308], [10.115, 5.268, 8.933], [4.148, 0.823, 9.186], [5.955, 0.003, 11.554], [9.142, 8.653, 8.404], [6.147, 5.694, 6.034], [2.276, 0.732, 5.604], [8.913, 0.657, 7.371], [1.19, 3.904, 10.478], [10.33, 0.14, 5.226], [1.111, 0.572, 12.099], [8.212, 4.478, 7.278], [10.23, 10.382, 11.6], [4.796, 1.503, 5.454], [9.117, 4.161, 11.085], [2.027, 4.667, 6.524], [3.05, 6.672, 10.06], [8.947, 0.466, 12.378], [5.19, 1.979, 9.656], [0.05, 9.358, 8.824], [5.271, 3.589, 9.442], [5.357, 8.692, 13.291], [6.533, 0.698, 13.766], [4.774, 6.531, 12.076], [6.69, 4.342, 6.735], [7.545, 0.778, 5.11], [4.416, 7.71, 5.84], [2.776, 3.269, 6.114], [7.852, 1.406, 13.153], [5.593, 3.934, 7.877], [2.401, 5.958, 5.556], [9.656, 5.201, 7.386], [9.346, 6.672, 6.775], [7.415, 2.478, 12.003], [8.824, 0.057, 5.839], [2.669, 3.892, 11.158], [0.759, 7.756, 11.261], [0.892, 8.272, 9.717], [1.202, 10.078, 5.932], [2.55, 5.073, 8.012], [4.798, 6.534, 8.156], [0.112, 6.26, 11.297], [3.868, 4.092, 10.058], [6.364, 1.635, 5.867], [6.537, 4.174, 10.283], [6.475, 1.238, 7.45], [7.822, 3.264, 10.676], [3.366, 1.736, 6.221], [7.773, 1.135, 8.433], [0.888, 9.844, 7.522], [3.244, 6.578, 11.665], [8.456, 7.984, 7.1], [6.737, 3.186, 5.622], [2.693, 5.139, 12.172], [7.384, 10.444, 9.506], [1.851, 8.677, 5.338], [3.555, 8.44, 19.101], [4.58, 2.233, 24.464], [0.478, 0.982, 19.521], [8.026, 3.25, 17.262], [1.035, 9.243, 20.726], [2.829, 1.085, 24.888], [9.788, 10.006, 21.35], [10.286, 7.602, 20.602], [2.826, 10.151, 23.36], [6.332, 10.149, 23.359], [1.996, 9.629, 15.332], [4.579, 3.486, 22.882], [6.59, 8.291, 10.587], [6.332, 8.776, 24.829], [9.83, 8.776, 24.84], [8.09, 8.738, 22.877], [5.342, 7.934, 18.657], [2.827, 6.338, 24.889], [7.576, 7.202, 19.865], [4.58, 0.762, 23.073], [9.827, 4.896, 23.365], [8.079, 6.014, 23.069], [6.33, 1.084, 24.887], [2.829, 10.243, 21.197], [7.86, 3.754, 20.739], [4.579, 7.484, 24.461], [0.959, 5.945, 20.703], [1.071, 8.738, 22.877], [8.082, 3.488, 22.88], [1.697, 9.471, 18.593], [6.397, 4.866, 21.282], [8.773, 1.894, 18.638], [1.078, 0.765, 23.072], [2.826, 4.897, 23.367], [4.578, 6.011, 23.074], [2.497, 1.155, 18.644], [6.17, 2.395, 20.583], [6.331, 3.526, 24.835], [4.269, 10.409, 19.132], [8.081, 0.765, 23.069], [1.921, 5.267, 16.387], [2.112, 2.633, 17.429], [1.078, 3.487, 22.885], [2.825, 8.777, 24.829], [6.329, 6.336, 24.887], [8.081, 2.232, 24.462], [6.329, 4.898, 23.364], [4.878, 0.764, 20.763], [4.58, 8.736, 22.877], [6.49, 3.597, 16.076], [2.357, 7.585, 20.489], [8.183, 8.812, 20.7], [1.265, 5.466, 18.792], [7.719, 4.414, 18.78], [2.954, 7.076, 17.738], [8.081, 7.484, 24.46], [8.589, 2.205, 14.379], [9.825, 3.524, 24.838], [0.614, 9.15, 16.697], [6.438, 6.375, 18.379], [1.076, 7.485, 24.461], [3.566, 2.28, 19.997], [9.826, 6.332, 24.889], [9.829, 10.146, 23.362], [9.829, 1.081, 24.89], [1.077, 6.012, 23.073], [4.506, 4.038, 20.59], [9.734, 4.755, 21.147], [8.936, 9.916, 19.014], [2.366, 3.424, 15.644], [2.829, 3.527, 24.84], [1.078, 2.231, 24.467], [6.462, 10.02, 21.152], [9.308, 6.362, 14.816], [4.985, 9.892, 9.314], [10.261, 8.796, 11.991], [2.607, 1.53, 14.861], [10.278, 0.457, 17.206], [1.698, 6.229, 17.523], [9.467, 4.174, 14.244], [9.732, 0.672, 18.638], [9.386, 8.647, 15.843], [0.888, 3.68, 14.29], [5.59, 4.753, 15.467], [2.77, 4.917, 21.225], [3.343, 0.365, 16.949], [6.237, 9.72, 10.292], [0.572, 7.214, 17.177], [6.254, 5.224, 14.156], [7.308, 7.881, 14.759], [5.0, 5.091, 19.092], [5.508, 5.842, 16.503], [3.133, 0.22, 15.447], [6.539, 7.187, 12.832], [4.229, 4.077, 15.19], [7.982, 6.849, 16.961], [8.488, 7.387, 15.627], [9.47, 3.98, 16.271], [4.471, 10.32, 14.846]]}, "structure_after_r2SCAN": {"cell_angstrom": [10.5, 10.5, 30.0], "elements": "O Si Si O O Si Si O O Si O O Si O O O O O Si O O O O O O O O O Si O O Si O O O Si Si O O O Si O O O Si O O Si O O Si Si Si O Si O O O O Si O O Si Si Si O Si Si O O O O Hf Hf O Hf Hf O O O Hf Hf O O O O O O O O O O Hf O O O Hf Hf Hf O O O O O O Hf O Hf O O O O O O O O O Hf Hf Hf O O O Hf O O O Hf O O Hf Hf Hf O O Hf O O Hf O O Hf O Hf O O O O O O P Po P O O P O O P O O O O O P Po O O P O O", "tags": "100010111110100100110000101010101110111100001000010111000110101000100110121112112212122212122221121221112221121211222221211111121211212222111122111111111111111111111111111", "positions_angstrom": [[10.236, 0.038, 9.935], [2.773, 7.508, 5.992], [5.548, 6.995, 6.796], [3.584, 1.217, 7.737], [2.893, 0.737, 10.144], [3.217, 6.475, 8.502], [10.446, 4.928, 10.445], [2.902, 2.594, 11.974], [3.868, 0.271, 12.542], [5.35, 10.397, 13.207], [8.204, 2.406, 9.316], [2.497, 7.604, 7.591], [2.714, 1.006, 11.746], [8.548, 8.969, 5.834], [0.393, 4.509, 6.57], [2.166, 7.763, 12.092], [6.854, 7.806, 7.308], [10.115, 5.268, 8.933], [4.169, 0.864, 9.183], [6.053, 0.015, 11.518], [9.142, 8.653, 8.404], [6.147, 5.694, 6.034], [2.276, 0.732, 5.604], [8.913, 0.657, 7.371], [1.233, 3.962, 10.482], [10.33, 0.14, 5.226], [1.201, 0.564, 12.101], [8.212, 4.478, 7.278], [10.299, 10.433, 11.586], [4.796, 1.503, 5.454], [9.153, 4.166, 11.076], [2.027, 4.667, 6.524], [3.04, 6.682, 10.056], [9.056, 0.609, 12.331], [5.211, 2.018, 9.659], [0.05, 9.358, 8.824], [5.294, 3.63, 9.449], [5.46, 8.765, 13.297], [6.682, 0.766, 13.712], [4.792, 6.644, 12.061], [6.69, 4.342, 6.735], [7.545, 0.778, 5.11], [4.416, 7.71, 5.84], [2.776, 3.269, 6.114], [7.963, 1.542, 13.117], [5.593, 3.934, 7.877], [2.401, 5.958, 5.556], [9.656, 5.201, 7.386], [9.346, 6.672, 6.775], [7.399, 2.519, 11.941], [8.824, 0.057, 5.839], [2.707, 3.95, 11.17], [0.755, 7.783, 11.268], [0.88, 8.262, 9.711], [1.202, 10.078, 5.932], [2.55, 5.073, 8.012], [4.798, 6.534, 8.156], [0.109, 6.282, 11.312], [3.904, 4.148, 10.067], [6.364, 1.635, 5.867], [6.581, 4.237, 10.236], [6.475, 1.238, 7.45], [7.846, 3.304, 10.639], [3.366, 1.736, 6.221], [7.773, 1.135, 8.433], [0.888, 9.844, 7.522], [3.268, 6.636, 11.666], [8.456, 7.984, 7.1], [6.737, 3.186, 5.622], [2.737, 5.19, 12.191], [7.424, 10.434, 9.476], [1.851, 8.677, 5.338], [3.857, 8.872, 18.685], [4.977, 2.77, 24.23], [0.796, 1.554, 19.243], [8.175, 3.559, 17.17], [1.42, 9.685, 20.524], [3.226, 1.621, 24.654], [10.186, 10.529, 21.101], [10.662, 8.055, 20.444], [3.224, 10.687, 23.126], [6.729, 10.686, 23.125], [2.156, 10.021, 15.214], [4.976, 4.023, 22.648], [6.585, 8.293, 10.48], [6.729, 9.313, 24.595], [10.227, 9.312, 24.606], [8.488, 9.275, 22.643], [5.649, 8.374, 18.27], [3.224, 6.874, 24.655], [7.9, 7.729, 19.601], [4.977, 1.298, 22.839], [10.224, 5.432, 23.131], [8.476, 6.551, 22.835], [6.728, 1.621, 24.653], [3.139, 10.818, 20.971], [8.242, 4.224, 20.543], [4.976, 8.02, 24.227], [1.347, 6.39, 20.474], [1.468, 9.274, 22.643], [8.479, 4.025, 22.646], [1.936, 9.932, 18.389], [6.791, 5.362, 21.048], [8.986, 2.237, 18.518], [1.476, 1.302, 22.838], [3.223, 5.434, 23.133], [4.975, 6.548, 22.84], [2.827, 1.604, 18.519], [6.556, 2.881, 20.355], [6.728, 4.062, 24.601], [4.599, 10.824, 18.952], [8.478, 1.301, 22.835], [2.031, 5.658, 16.111], [2.473, 3.052, 17.25], [1.475, 4.023, 22.651], [3.222, 9.314, 24.595], [6.726, 6.873, 24.654], [8.478, 2.768, 24.228], [6.726, 5.434, 23.13], [5.254, 1.22, 20.542], [4.977, 9.273, 22.643], [6.64, 3.894, 15.97], [2.762, 8.062, 20.16], [8.586, 9.283, 20.495], [1.622, 5.899, 18.56], [8.049, 4.857, 18.564], [3.18, 7.516, 17.33], [8.478, 8.02, 24.226], [8.707, 2.439, 14.252], [10.222, 4.06, 24.604], [0.765, 9.578, 16.553], [6.803, 6.841, 18.152], [1.473, 8.021, 24.227], [3.983, 2.754, 19.758], [10.223, 6.869, 24.655], [10.227, 10.682, 23.128], [10.226, 1.617, 24.656], [1.474, 6.549, 22.839], [4.899, 4.515, 20.371], [10.129, 5.242, 20.905], [9.423, 10.268, 18.74], [2.583, 3.796, 15.462], [3.226, 4.063, 24.606], [1.475, 2.767, 24.233], [6.879, 10.524, 20.902], [9.655, 6.61, 14.622], [5.01, 9.939, 9.292], [10.259, 8.844, 11.973], [2.932, 1.876, 14.736], [10.534, 0.977, 16.94], [1.917, 6.648, 17.248], [9.622, 4.402, 14.151], [10.068, 1.127, 18.406], [9.678, 8.993, 15.504], [1.002, 3.848, 14.192], [5.815, 5.079, 15.33], [3.171, 5.423, 20.992], [3.582, 0.69, 16.84], [6.264, 9.734, 10.247], [0.76, 7.63, 17.023], [6.54, 5.445, 13.999], [7.68, 8.136, 14.382], [5.372, 5.56, 18.864], [5.803, 6.233, 16.281], [3.341, 0.546, 15.349], [6.615, 7.3, 12.698], [4.427, 4.495, 15.022], [8.28, 7.244, 16.674], [8.817, 7.7, 15.323], [9.61, 4.252, 16.151], [4.64, 10.5, 14.791]]}, "run_times": ["melt and quench of 2 cells with the learned potential PET-MAD, 64 runs (171 atoms): 2,550 to 6,141 s each on 4 vCPUs (AMD EPYC, Intel Xeon).", "r²SCAN relaxation, 126 runs (171 atoms): 370 to 3,231 s each on 16 vCPUs (AMD EPYC, Intel Xeon).", "HSE06 single point, 4 runs (171 atoms): 713 to 1,000 s each on 16 vCPUs (AMD EPYC)."]}